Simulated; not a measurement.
{"formula": "Al4SnSe7", "space_group": "Pc", "property": "point defect", "of": {"defect": "Si on Al's site", "site": ["Al", "2a", 0, 0.0598, 0]}, "method": {"name": "HSE06 supercell at one k-point, with the atoms held where r²SCAN+rVV10 left them after a search in PBEsol, and corrected for its size", "program": "VASP 6.6.1, with our DFT code for the band gap and the permittivities, and pydefect 0.10.1 for the correction"}, "notes": ["Charges from +1 to −3 were calculated, in a supercell of 48 atoms whose images lie 10.1 Å apart. There, at one mean-value k-point, away from Γ, VASP relaxed 22 defect structures with PBEsol, and then, with r²SCAN+rVV10, the best at each charge that the defect held. A relaxation stops, often at its first step in the second functional, once it is predicted to gain under 4 meV more in the first or 8 meV in the second, and that gain is counted. One that runs out of steps may have up to 50 meV left. The size correction (after Kumagai and Oba) uses a static permittivity of 7.3 to 19.4 by axis. Of three sites it is on the one that is lowest at a charge of +1, by 0.04 and 0.18 eV in PBEsol. Its other charges were started only there, and on another site its levels may differ. Of the four sites that Al has, only three were calculated.", "Only the nearest neighbours are listed, so longer bonds may be left out.", "The remaining notes are on the crystal's structure and ground state.", "The gap in r²SCAN+rVV10 is typically 20 to 30% too narrow, by our tests."], "caution": "Some of these results are doubtful; see the notes after them.", "values": {"host_band_gap_eV": 3.21, "stable_charges": null, "transition_levels": [{"charges": "+1/-1", "above_valence_band_eV": null, "below_conduction_band_eV": null}, {"charges": "-1/-3", "above_valence_band_eV": null, "below_conduction_band_eV": null}]}, "structure": {"cell": {"a": 7.597, "b": 6.685, "c": 13.022, "beta": 106.45}, "sites": [["Al", "2a", 0, 0.0598, 0], ["Al", "2a", 0.2489, 0.4235, 0.5067], ["Al", "2a", 0.3708, 0.2467, 0.2404], ["Al", "2a", 0.5041, 0.0722, 0.0025], ["Sn", "2a", 0.8457, 0.3657, 0.1917], ["Se", "2a", 0.0914, 0.0582, 0.1922], ["Se", "2a", 0.2144, 0.2437, 0.9266], ["Se", "2a", 0.3669, 0.4165, 0.693], ["Se", "2a", 0.4807, 0.2654, 0.4364], ["Se", "2a", 0.6058, 0.053, 0.1946], ["Se", "2a", 0.7304, 0.2618, 0.9534], ["Se", "2a", 0.958, 0.2732, 0.4354]], "relaxed_in": "r²SCAN+rVV10", "starting_structure": "a guess, made by putting other elements into another crystal's structure, and relaxing or resizing it with learned potentials"}, "ground_state": {"method": "r²SCAN+rVV10", "program": "our DFT code", "energy_above_hull_meV_per_atom": 0, "magnetic_order": "none"}, "notes_on_the_results": {"notes": ["VASP then ran HSE06 on six of the defect's structures and on the perfect cell, with the atoms held. Those are the states that were stable in r²SCAN or might become so, and the hybrid hasn't tested any other charge. The valence-band top is the perfect cell's highest level, moved by r²SCAN's step from its k-point to the true top, and the gap of 3.2 eV is HSE06's by our DFT code. These values leave out spin–orbit coupling, which narrows the ground state's gap by 0.07 eV.", "The study in r²SCAN has these doubts. At a charge of −3, but for the move of the conduction-band bottom to HSE06's, electrons are bound hardly more deeply than in the perfect crystal, if at all, and may lie on the host. So that charge isn't counted. Whether a charge more negative than −1 is stable isn't known, since that turns on an energy that this method can't give. The hybrid ran only on its structures, so a level beside a charge of −3 isn't settled here either.", "As the Fermi level rises through the gap, the defect's charge seems to go from +1 to −1, then −3. (+1/−1) isn't settled: at a charge of 0, the study in r²SCAN, with self-interaction taken out, traps its electron, and the hybrid binds it less than that study does, and by under 0.6 eV if at all, on a structure from that study. Whatever that state's energy, the charges +1 and −1 cross 2.30 eV above the valence-band top and 0.91 eV below the conduction-band bottom, so the donor level is at least that deep. The charge of −1 may not be stable at all, since the state at a charge of 0 may lie lower. (−1/−3) isn't settled, and came out 3.03 eV above the valence-band top and 0.18 eV below the conduction-band bottom. It takes more than one electron at once (negative U), and there the charge −2 lies 0.21 eV higher.", "Counting from the valence-band top, the study from r²SCAN+rVV10's energies, in the same gap, has (+1/−1) at 2.22 eV; (−1/−3) at 2.97 eV. Not all of that study's levels are settled.", "At a charge of +1, it has 4 Se at 2.27 to 2.36 Å, where Al had 4 Se at 2.37 to 2.44 Å. At a charge of −1, it has 3 Se at 2.32 to 2.42 Å and 1 Al at 2.52 Å, where Al had 4 Se at 2.37 to 2.44 Å (of which 1 Se is now 3.78 Å away), and lies 1.3 Å off the site. At a charge of −3, it has 2 Se at 2.31 to 2.38 Å and 2 Al at 2.40 to 2.54 Å, where Al had 4 Se at 2.37 to 2.44 Å (of which 2 Se are now 3.52 to 3.74 Å away), and lies 1.4 Å off the site, and one Sn atom has moved 0.9 Å off its site.", "That near the conduction-band bottom, and at so high a charge, (−1/−3) may not lie in the gap at all, given the error of the correction for the cell's size.", "These further numbers aren't settled. A state at a charge of 0 isn't counted, since a carrier is bound less than in r²SCAN with its self-interaction taken out. If it is counted, then by HSE06's own states, at +1, 0, −1, −2 and −3, the metastable (+1/0) lies 0.52 eV below the conduction-band bottom.", "HSE06 often makes so wide a gap too narrow, by a few tenths of an eV or, in the widest, by over 2 eV, so levels may lie further from one edge or both than is given, and one just inside the true gap may be missed."], "on_the_method": {"known_error": "Twenty donors' levels were 0.13 eV from measured ones on average, but the eight deeper than 0.1 eV were 0.3 off and the worst 1.2."}}, "run_times": {"this_property": ["Our DFT code, r²SCAN single point (24 atoms, 18 k-points): 26 s on 4 vCPUs (AMD EPYC).", "Our DFT code, r²SCAN single point (24 atoms, 72 k-points): 26 s on 16 vCPUs (AMD EPYC).", "Our DFT code, r²SCAN single point with band energies, 5 runs (24 atoms): from 15 s (18 k-points, bands at 8 k-points) to 51 s (18 k-points, bands at 69 k-points) on 16 vCPUs (AMD EPYC), summing to 2.4 min.", "Our DFT code, HSE06 single point with band energies (24 atoms, 18 k-points, bands at 5 k-points): 4.8 min on 32 vCPUs (AMD EPYC).", "Our DFT code, r²SCAN DFPT Γ-point phonons, permittivity and Born charges with their ground state (24 atoms, 18 k-points, further k-points of its own for the field's response): 2.7 min on 16 vCPUs (AMD EPYC).", "Our DFT code, r²SCAN DFPT Γ-point phonons with their ground state (24 atoms, 60 k-points): 3.5 min on 16 vCPUs (AMD EPYC).", "pydefect, finite-size charge corrections, 32 runs: 2 to 4 s each on 4 vCPUs, summing to 76 s.", "Its runs, timed or not, include those on the perfect crystal, and the semilocal search for the defect's structures."]}}